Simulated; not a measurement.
{"formula": "SrCa3Mg8", "space_group": "R3m", "property": "optical response and colour of a metal", "method": {"name": "r²SCAN", "program": "dft", "known_error": "In our tests on 21 metals, its reflectance near 633 nm missed the measured one by 4 percentage points in the median, but by 19 to 28 in copper, TiN and AuAl₂, and in an earlier test by 38 in VN."}, "notes": ["The spectrum is that of independent particles, without local fields or spin–orbit coupling. The free electrons' damping isn't calculated, but taken as 0.1 eV. The transitions between bands are smeared by 0.1 eV, and their lifetimes, which would smooth peaks and dips, are left out.", "A reflectance is a flat surface's at normal incidence, and the colour is that of its mirror reflection in daylight. They and ε are means over polarisations. The film is free-standing and has that mean ε, and the sunlight is AM1.5G. The sphere is far smaller than the wavelength, and a value for a range is a mean over photon energy. The dip is the lowest clear local minimum from 390 to 750 nm, and its place is only rough.", "The lowest plasmon is taken as the first energy at which ε₁ rises through zero with an ε₂ under 2, or under 5 if that zero is sharp. The strongest peak of energy loss can lie far higher. Over 8 eV ε₁ often grazes zero, so the plasmon can be many eV wide, and another zero could have counted. Its energy hasn't been tested against measurement."], "structure": {"cell": {"a": 6.272, "c": 30.747}, "sites": [["Sr", "3a", 0, 0, 0], ["Ca", "3a", 0, 0, 0.1258], ["Ca", "3a", 0, 0, 0.4996], ["Ca", "3a", 0, 0, 0.6236], ["Mg", "3a", 0, 0, 0.3121], ["Mg", "3a", 0, 0, 0.8124], ["Mg", "9b", 0.1663, 0.8337, 0.3968], ["Mg", "9b", 0.1674, 0.8326, 0.8946]], "relaxed_in": "r²SCAN", "starting_structure": "a calculated one from the Alexandria database"}, "values": {"unscreened_plasma_energy_of_free_electrons_eV": 4.64, "polarisation_of_plasmon_and_onset": "none, as they are those of the mean ε", "lowest_plasmon_eV": 9.87, "interband_onset_eV": null, "reflectance_percent": {"450 nm": 54, "550 nm": 81, "633 nm": 85, "650 nm": 85}, "permittivity_at_633_nm": {"ε1": -15, "ε2": 5.0}, "dip_in_reflectance": {"wavelength_nm": 440, "reflectance_percent": 52}, "interband_ε2": {"0.5 eV": 60, "0.75 eV": 51, "1 eV": 43, "1.25 eV": 23, "1.5 eV": 12, "2 eV": 4.4, "3 eV": 6.4, "5 eV": 2.5}, "plasmonic_quality_−ε1/ε2_at_633_nm": 2.9, "colour_CIELAB": {"L*": 91, "a*": -2, "b*": 19, "C*": 19}, "sunlight_absorbed_by_an_opaque_piece_percent": 21, "daylight_through_a_10_nm_film_percent": 53, "width_of_hyperbolic_range_eV": 0.0, "absorption_of_a_small_sphere_in_water_um2_per_um3": {"400 to 700 nm": 34, "700 to 1350 nm": 2.3}, "mean_interband_ε2_from_800_to_2500_nm": 37}, "ground_state": {"method": "r²SCAN", "program": "dft", "energy_above_hull_meV_per_atom": 7, "magnetic_order": "none"}, "notes_on_the_results": {"notes": ["The free electrons' plasma energy is 4.64 eV (4.6 across c and 4.7 along c). With the transitions between bands, the lowest plasmon lies at 9.87 eV, where the mean ε₁ rises through zero and ε₂, with the free electrons' part, is 0.13.", "Up to 8 eV, the mean ε₂ of the transitions between bands has local peaks of 6.4 at 3.0 eV and 3.2 at 4.5 eV. It is already over 1 at 0.3 eV, the lowest energy that is looked at, so no onset is given. A clear window, in which it stays under 1 just above the plasmon, is looked for only where the plasmon lies under 5 eV.", "Between 0.5 and 5 eV, a small sphere of it in water absorbs with its most prominent peak at 3.92 eV, where its cross-section for each volume is 170 μm² per μm³ and ε is −3.3 + 2.4i. The sphere's plasmon needs ε₁ near −3.5 and a small ε₂."]}, "run_times": {"this_property": ["r²SCAN single point with independent-particle optics (12 atoms, 196 k-points, 178 bands, k·p interpolation between the k-points): 2.1 min on 4 vCPUs (AMD EPYC)."]}}